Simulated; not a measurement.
{"formula": "CaGeO3", "space_group": "Pnma", "property": "point defect", "of": {"defect": "interstitial O"}, "method": {"name": "HSE06 supercell at one k-point, with the atoms held where r²SCAN left them after a search in PBEsol, and corrected for its size", "program": "VASP 6.6.1, with our DFT code for the band gap and the permittivities, and pydefect 0.10.1 for the correction", "known_error": "This sort of defect wasn't checked systematically, but donors' levels deeper than 0.1 eV were 0.3 eV from measured ones on average, and anion vacancies' 0.5 eV."}, "notes": ["Charges from +2 to −2 were calculated, in a supercell of 80 atoms whose images lie 10.5 Å apart. There, at one mean-value k-point, away from Γ, VASP relaxed 16 defect structures with PBEsol, and then, with r²SCAN, the best at each charge that the defect held. A relaxation stops, often at its first step in the second functional, once it is predicted to gain under 4 meV more in the first or 8 meV in the second, and that gain is counted. One that runs out of steps may have up to 50 meV left. The size correction (after Kumagai and Oba) uses a static permittivity of 17.1 to 19.0 by axis.", "Each charge's spin was chosen at a k-point that splits degenerate levels, and in PBEsol unless another came close there, so a higher one may be the true one. Only its likeliest places were calculated, so a lower one may have been missed. Only the nearest neighbours are listed, so longer bonds may be left out.", "The remaining notes are on the crystal's structure and ground state.", "A real form can lie above another if it is made at high pressure or temperature. DFT can also misrank two forms, as r²SCAN puts rutile above anatase, and hcp Co above bcc.", "The gap in r²SCAN is typically 20 to 30% too narrow, by our tests."], "caution": "Some of these results are doubtful; see the notes after them.", "structure": {"cell": {"a": 5.285, "b": 7.449, "c": 5.261}, "sites": [["Ca", "4c", 0.035, 0.25, 0.493], ["Ge", "4a", 0, 0, 0], ["O", "4c", 0.4882, 0.25, 0.5676], ["O", "8d", 0.2145, 0.5351, 0.7136]], "relaxed_in": "r²SCAN", "starting_structure": "a calculated one from the Materials Project"}, "values": {"host_band_gap_eV": 3.88, "stable_charges": null, "transition_levels": [{"charges": "+2/+1", "above_valence_band_eV": null, "below_conduction_band_eV": null}, {"charges": "+1/0", "above_valence_band_eV": 0.69, "below_conduction_band_eV": 3.2}, {"charges": "0/-2", "above_valence_band_eV": 3.82, "below_conduction_band_eV": 0.06}]}, "ground_state": {"method": "r²SCAN", "program": "our DFT code", "energy_above_hull_meV_per_atom": 65, "magnetic_order": "none"}, "notes_on_the_results": {"notes": ["VASP then ran HSE06 on five of the defect's structures and on the perfect cell, with the atoms held. Those are the states that were stable in r²SCAN or might become so, and the hybrid hasn't tested any other charge. The valence-band top is the perfect cell's highest level, moved by r²SCAN's step from its k-point to the true top, and the gap of 3.9 eV is HSE06's by our DFT code.", "The study in r²SCAN has these doubts. At a charge of +2, but for the move of the valence-band top to HSE06's, holes are bound hardly more deeply than in the perfect crystal, if at all, and may lie on the host. So that charge isn't counted. Whether a charge more positive than +1 is stable isn't known, since that turns on an energy that this method can't give. The hybrid ran only on its structures, so a level beside a charge of +2 isn't settled here either.", "As the Fermi level rises through the gap, the defect's charge seems to go from +2 to +1, then 0, then −2. (+2/+1) isn't settled, and came out 0.13 eV above the valence-band top and 3.75 eV below the conduction-band bottom. (+1/0) lies 0.69 eV above the valence-band top and 3.20 eV below the conduction-band bottom. (0/−2) lies 3.82 eV above the valence-band top and 0.06 eV below the conduction-band bottom. It takes more than one electron at once (negative U), and there the charge −1 lies 0.89 eV higher.", "Counting from the valence-band top, the study from r²SCAN's energies, in the same gap, has (+2/+1) at 0.26 eV; (+1/0) at 1.00 eV; (0/−2) at 3.75 eV. Not all of that study's levels are settled.", "At a charge of −2, it has 2 Ge at 1.89 Å, 2 Ca at 2.15 to 2.23 Å and 3 O at 2.21 to 2.28 Å, and one O atom has moved 0.9 Å away from it. At a charge of 0, it has 1 O at 1.44 Å, and one O atom has moved 0.8 Å away from it. At a charge of +1, with one unpaired electron and 59% of the atoms' spin on two O, it has 1 O at 1.37 Å. At a charge of +2, it has 1 O at 1.46 Å.", "At a charge of +1, HSE06 leaves a force of 2.1 eV/Å, net of any in the perfect cell, on an atom, so that state might gain up to some tenths of an eV by relaxing.", "That near the valence-band top, and at so high a charge, (+2/+1) may not lie in the gap at all, given the error of the correction for the cell's size. That near the conduction-band bottom, and at so high a charge, (0/−2) may not lie in the gap at all, given the error of the correction for the cell's size. Not every starting structure settled in the search for a distortion that traps a hole at a charge of −2, so a lower state at a charge of −1 may have been missed.", "HSE06 often makes so wide a gap too narrow, by a few tenths of an eV or, in the widest, by over 2 eV, so levels may lie further from one edge or both than is given, and one just inside the true gap may be missed.", "The remaining notes are on the crystal's structure and ground state.", "The crystal lies 65 meV per atom above another structure of this formula, one from the Materials Project in space group I4_1/a."]}, "run_times": {"this_property": ["Our DFT code, r²SCAN single point (20 atoms, 54 k-points): 9 s on 4 vCPUs (AMD EPYC).", "Our DFT code, HSE06 single point (20 atoms, 54 k-points): 46 s on 16 vCPUs (AMD EPYC).", "Our DFT code, r²SCAN single point with band energies (20 atoms, 96 k-points, bands at 4 k-points): 15 s on 4 vCPUs (AMD EPYC).", "Our DFT code, r²SCAN DFPT Γ-point phonons, permittivity and Born charges with their ground state (20 atoms, 72 k-points, further k-points of its own for the field's response): 61 s on 16 vCPUs (AMD EPYC).", "pydefect, finite-size charge corrections, 28 runs: 2 to 3 s each on 4 vCPUs, summing to 60 s.", "Its runs, timed or not, include those on the perfect crystal, and the semilocal search for the defect's structures."]}}